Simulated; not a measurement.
{"formula": "LiCuUS3", "space_group": "Cmcm", "property": "magnetic ordering temperature, exchange couplings and magnons", "method": {"name": "r²SCAN fit to collinear orders' energies, with a classical Monte Carlo", "program": "The DFT code and UppASD 6.0.2", "known_error": "Our tests had too few crystals with such spins to give its error."}, "notes": ["These values belong to the calculated collinear order, which may well not be the real one, and another order would have others.", "The couplings are from the energies of collinear orders, with the relaxed crystal held. 12 runs were made, in cells of up to 24 atoms. The k-meshes have 40 to 80 points.", "The Curie–Weiss temperature is much rougher than an ordering temperature, and can have the wrong sign where couplings compete.", "With the same couplings, quantum spins S would have mean-field and Curie–Weiss temperatures (S + 1)/S times as large as these classical ones.", "The remaining notes are on the crystal's structure and ground state.", "A partly filled 5f shell has several states in r²SCAN, and a calculation can end in one that is up to 0.1 eV per atom above the lowest, with another gap and another ranking of the magnetic orders.", "The ground state's moments on uranium are the spins alone, without the orbital moments that spin–orbit coupling brings. The real moments on uranium, and their order, may be quite different, or they may vanish.", "r²SCAN puts the filled 5f levels of uranium too high and the empty ones too low, so the real gap may be much wider than r²SCAN's.", "With spin–orbit coupling a gap in r²SCAN is usually too narrow, so it needn't be nearer the real one than the gap without.", "r²SCAN can choose the wrong magnetic order, or give one to a crystal that really has none."], "caution": "Some of these results are doubtful; see the notes after them.", "structure": {"cell": {"a": 3.861, "b": 12.163, "c": 10.405}, "sites": [["Li", "4c", 0, 0.2436, 0.25], ["Cu", "4c", 0, 0.524, 0.25], ["U", "4a", 0, 0, 0], ["S", "4c", 0, 0.915, 0.25], ["S", "8f", 0, 0.3596, 0.5793]], "relaxed_in": "r²SCAN", "starting_structure": "a calculated one from the Open Quantum Materials Database"}, "values": {"curie_temperature_K": null}, "ground_state": {"method": "r²SCAN", "program": "dft", "energy_above_hull_meV_per_atom": 31, "magnetic_order": "ferromagnetic", "kind_of_order_is_decided_in_this_method": false}, "notes_on_the_results": {"notes": ["Those differ slightly, which adds to the error of any difference between the runs, and can by itself fail a check.", "The fit is too poor for any of the figures below to be given as a value. Such a misfit comes from couplings of more than two spins, from orbitals that are filled differently in different orders, or from longer couplings than could be fitted.", "They are fitted to E = −Σ J e·e over pairs of unit vectors, so a positive J favours parallel spins. There are 4 couplings, out to 6.5 Å, which take in those of longer bonds. Of the couplings, 3 are too small to tell from none, and taken as none. The model lacks a coupling between spins two steps apart along a row of neighbours, at 7.7 Å, which no order in a merely doubled cell can show. The fit misses the energies by 19 meV per spin, where those energies span 71 meV per spin. The spins are U 2.0 μB, by the orders' net moments. Spin–orbit coupling is left out, and the functional describes the f moments of U badly, so what follows may be far from the truth.", "The chief couplings in meV, each with the first atom's number of such neighbours: U–U +12.3 (2 at 5.20 Å).", "All of one atom's couplings add up to: U +24.6 meV.", "In the model this order is stable against every small turn, so no spiral, canting or other order lies lower.", "In a classical Monte Carlo (UppASD) it orders at 3.0 K, against 95 K in mean field. Its couplings of over a twentieth of the strongest join the spins only into chains. The Monte Carlo's figure then rests on what little holds the order together, and on the shape of the sample that was simulated, so it isn't given as a value. Whether and where the real crystal orders would also depend on quantum fluctuations and on the anisotropy, which is left out. The Curie–Weiss temperature is +95 K for these classical spins.", "Magnons, by UppASD's linear spin-wave theory without anisotropy: their band is 49 meV wide, and some spins twist almost freely, at least in one direction, so no stiffness is given for the long waves.", "The remaining notes are on the crystal's structure and ground state.", "The magnetic order is undecided, since the lowest states are too close to rank with confidence.", "The gap depends on the order: in r²SCAN and on the same k-points, another state, with opposed spins and no net moment, has a gap that is 0.05 eV wider."]}, "run_times": {"this_property": ["r²SCAN single point, 2 runs (12 atoms, 80 k-points, spin-polarised): 43 to 44 s each on 4 vCPUs (Intel Xeon).", "r²SCAN single point, 9 runs (24 atoms, 40 k-points, spin-polarised): 20 to 47 s each on 16 vCPUs, summing to 4.3 min.", "r²SCAN single point (24 atoms, 40 k-points, spin-polarised): 3.2 min on 16 vCPUs (Intel Xeon).", "UppASD, classical Heisenberg Monte Carlo temperature scan with the model's ground state and spin waves (2 spins and 2 couplings per cell, supercells of some thousands of spins): 21 s on 16 vCPUs (Intel Xeon).", "Together these used 2.2 vCPU-hours."]}}